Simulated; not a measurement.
{"formula": "PdAgAuAl", "space_group": "P4mm", "property": "Bader charges", "method": {"name": "r²SCAN, with Bader's analysis of the density", "program": "our DFT code", "known_error": "In our tests on over 100 crystals, our DFT code's and VASP's mean charges of an element differed by 0.01 e in the median, and by about 0.3 e at most, in perchlorates, where our DFT code's match a calculation with all the electrons."}, "notes": ["A Bader charge is not an oxidation state: in a salt it's usually smaller, and in an alloy it also counts how the atoms share the space.", "Our own script averages the atoms' charges, and gives any maximum of the density on a bond between two like atoms of a non-metal or metalloid to those atoms.", "Electrons between the atoms, as in an electride, count as an atom's unless the density has a maximum there.", "The values leave out spin–orbit coupling."], "structure": {"cell": {"a": 3.001, "c": 7.052}, "sites": [["Pd", "1a", 0, 0, 0], ["Ag", "1b", 0.5, 0.5, 0.2765], ["Au", "1a", 0, 0, 0.564], ["Al", "1b", 0.5, 0.5, 0.8009]], "relaxed_in": "r²SCAN", "starting_structure": "a calculated one from the Alexandria database"}, "values": {"mean_charges_e": {"Pd": -1.15, "Ag": 0.11, "Au": -0.98, "Al": 2.01}, "mean_basin_volumes_Å3": {"Pd": 19.7, "Ag": 16.6, "Au": 21.5, "Al": 5.7}}, "ground_state": {"method": "r²SCAN", "program": "our DFT code", "energy_above_hull_meV_per_atom": 60, "magnetic_order": "none"}, "run_times": {"this_property": ["Our DFT code, r²SCAN single point with Bader charges (4 atoms, 3,388 k-points): 23 s on 4 vCPUs (AMD EPYC)."]}}